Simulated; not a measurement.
{"formula": "Si", "space_group": "Fd-3m", "property": "relaxed structure and ground state", "method": {"name": "r²SCAN", "program": "dft", "in_general": "The crystal is relaxed with density functional theory in a plane-wave PAW code, using r²SCAN, a meta-GGA functional, with spin. DFT starts from a learned potential's guess (PET-MAD or PET-OMat) where that lies near the starting structure, and from the starting structure too where the guess goes far. A few collinear magnetic orders are tried wherever a moment survives, and the relaxation keeps the starting symmetry unless such an order lowers it. All this is at 0 K, for perfectly ordered crystals, without zero-point energy, spin–orbit coupling, a Hubbard U or long-range dispersion forces."}, "values": {"volume_Å3_per_atom": 20.17, "density_g_per_cm3": 2.31, "formation_energy_eV_per_atom": 0.0, "cohesive_energy_eV_per_atom": 4.67, "band_gap_eV": 0.77, "least_direct_gap_eV": 2.74, "magnetic_order": "none"}, "structure": {"origin_choice": 2, "cell": {"a": 5.444}, "sites": [["Si", "8a", 0.125, 0.125, 0.125]], "relaxed_in": "r²SCAN", "starting_structure": "a measured one from the Crystallography Open Database", "before_relaxation": {"space_group": "Fd-3m", "origin_choice": 2, "cell": {"a": 5.431}, "sites": [["Si", "8a", 0.125, 0.125, 0.125]]}}, "measured": ["Measured at an unlisted temperature: a = 5.431 Å (Nyman et al., Journal of the American Chemical Society, 2009; COD 4104917). The relaxed volume is 0.7% larger."], "notes_on_the_results": {"notes": ["Relaxed Si: space group Fd-3m, 2 atoms in the primitive cell, 20.17 Å³ per atom, 2.31 g/cm³", "Neighbours: Si has 4 Si at 2.36 Å [tetrahedron].", "Formation energy: 0.000 eV per atom, from Si (space group Fd-3m).", "Magnetism: no moments survive from a start with parallel spins.", "Band gap (r²SCAN): 0.77 eV, indirect, from Γ to a point near k = (0.86, 0, 0). The least direct gap is 2.74 eV, at Γ. Here k is in the reciprocal axes of the conventional cell."]}, "run_times": {"this_calculation": ["r²SCAN single point, 2 runs (2 atoms): 1 s (6×6×6 k-mesh, spin-polarised) and 1 s (1,024 k-points) on 4 vCPUs (Intel Xeon).", "r²SCAN relaxation (2 atoms, 432 k-points, 3 steps): 2 s on 4 vCPUs (Intel Xeon).", "r²SCAN single point with band energies, 2 runs (2 atoms, 8×8×8 k-mesh): 1 s (bands at 109 k-points) and 1 s (bands at 8 k-points) on 4 vCPUs (Intel Xeon).", "Together these used 24 vCPU-seconds."]}}